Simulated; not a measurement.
{"formula": "LaScMg2Ag4", "space_group": "R-3m", "property": "optical response and colour of a metal", "method": {"name": "r²SCAN", "program": "dft", "known_error": "In our tests on 21 metals, its reflectance near 633 nm missed the measured one by 4 percentage points in the median, but by 19 to 28 in copper, TiN and AuAl₂, and in an earlier test by 38 in VN."}, "notes": ["The spectrum is that of independent particles, without local fields or spin–orbit coupling. The free electrons' damping isn't calculated, but taken as 0.1 eV. The transitions between bands are smeared by 0.1 eV, and their lifetimes, which would smooth peaks and dips, are left out.", "A reflectance is a flat surface's at normal incidence, and the colour is that of its mirror reflection in daylight. They and ε are means over polarisations. The film is free-standing and has that mean ε, and the sunlight is AM1.5G. The sphere is far smaller than the wavelength, and a value for a range is a mean over photon energy.", "r²SCAN puts the filled d bands of Ag too high, so any transitions from them begin too low, in a true metal by some tenths of an eV. r²SCAN misplaces the f levels of La, so the transitions from or to them are unreliable.", "The lowest plasmon is taken as the first energy at which ε₁ rises through zero with an ε₂ under 2, or under 5 if that zero is sharp. The strongest peak of energy loss can lie far higher. Over 8 eV ε₁ often grazes zero, so the plasmon can be many eV wide, and another zero could have counted. Its energy hasn't been tested against measurement."], "structure": {"cell": {"a": 4.8, "c": 25.872}, "sites": [["La", "3a", 0, 0, 0], ["Sc", "3b", 0, 0, 0.5], ["Mg", "6c", 0, 0, 0.2404], ["Ag", "6c", 0, 0, 0.1263], ["Ag", "6c", 0, 0, 0.3935]], "relaxed_in": "r²SCAN", "starting_structure": "a calculated one from the Alexandria database"}, "values": {"unscreened_plasma_energy_of_free_electrons_eV": 4.22, "least_unscreened_plasma_energy_over_polarisations_eV": 3.66, "polarisation_of_plasmon_and_onset": "across c", "lowest_plasmon_eV": 10.44, "interband_onset_eV": null, "reflectance_percent": {"450 nm": 52, "550 nm": 58, "633 nm": 58, "650 nm": 58}, "permittivity_at_633_nm": {"ε1": -5.2, "ε2": 13}, "interband_ε2": {"0.5 eV": 65, "0.75 eV": 28, "1 eV": 18, "1.25 eV": 19, "1.5 eV": 14, "2 eV": 13, "3 eV": 5.4, "5 eV": 7.0}, "plasmonic_quality_−ε1/ε2_at_633_nm": 0.39, "colour_CIELAB": {"L*": 81, "a*": -3, "b*": 6, "C*": 7}, "sunlight_absorbed_by_an_opaque_piece_percent": 37, "daylight_through_a_10_nm_film_percent": 34, "width_of_hyperbolic_range_eV": 0.0, "absorption_of_a_small_sphere_in_water_um2_per_um3": {"400 to 700 nm": 31, "700 to 1350 nm": 6.9}, "mean_interband_ε2_from_800_to_2500_nm": 25}, "ground_state": {"method": "r²SCAN", "program": "dft", "energy_above_hull_meV_per_atom": 25, "magnetic_order": "none"}, "notes_on_the_results": {"notes": ["The free electrons' plasma energy is 4.22 eV (4.5 across c and 3.7 along c). The plasmon is given for light polarised across c, where the crystal conducts best. That polarisation's ε₁ first rises through zero at 3.13 eV, but with an ε₂ of 5.0 that is too damped to count as a plasmon. The lowest zero that is sharp, or has little loss, is the plasmon at 10.44 eV.", "Up to 8 eV, the mean ε₂ of the transitions between bands has a local peak of 7.6 at 4.6 eV. For light polarised across c, the ε₂ of the transitions between bands is already over 1 at 0.3 eV, the lowest energy that is looked at, so no onset is given. A clear window, in which it stays under 1 just above the plasmon, is looked for only where the plasmon lies under 5 eV.", "At 633 nm, depending on the polarisation, it reflects 59% across c and 54% along c, a contrast of 5 points.", "Between 0.5 and 5 eV, a small sphere of it in water absorbs with its most prominent peak at 2.88 eV, where its cross-section for each volume is 52 μm² per μm³ and ε is −2.0 + 4.8i for the polarisation that absorbs most. By 5 eV that cross-section has risen further, to 66. The sphere's plasmon needs ε₁ near −3.5 and a small ε₂.", "From 3.83 eV to 4.71 eV, ε₁ is negative for one polarisation and positive for another, and that is the widest of several such stretches. But to count as hyperbolic it has to be larger in size than ε₂ in both, and no such range is 0.05 eV wide. Within that stretch it comes nearest at 4.33 eV, where ε is 2.1 + 7.5i across c and −1.8 + 6.5i along c."]}, "run_times": {"this_property": ["r²SCAN single point with independent-particle optics (8 atoms, 392 k-points, 127 bands, k·p interpolation between the k-points): 77 s on 4 vCPUs (AMD EPYC)."]}}